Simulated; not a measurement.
{"formula": "TaRh5Ga4", "space_group": "P4/mmm", "property": "Bader charges", "method": {"name": "r²SCAN, with Bader's analysis of the density", "program": "our DFT code", "known_error": "In our tests on over 100 crystals, our DFT code's and VASP's mean charges of an element differed by 0.01 e in the median, and by about 0.3 e at most, in perchlorates, where our DFT code's match a calculation with all the electrons."}, "notes": ["Sites are numbered by element in the order of the structure's list, and are given only where an element's atoms differ by 0.05 e or more.", "A Bader charge is not an oxidation state: in a salt it's usually smaller, and in an alloy it also counts how the atoms share the space.", "Our own script averages the atoms' charges, and gives any maximum of the density on a bond between two like atoms of a non-metal or metalloid to those atoms.", "Electrons between the atoms, as in an electride, count as an atom's unless the density has a maximum there.", "The values leave out spin–orbit coupling."], "values": {"mean_charges_e": {"Ta": 1.17, "Rh": -0.77, "Ga": 0.66}, "charges_of_unlike_sites_e": {"Rh1": -0.68, "Rh2": -0.9, "Rh3": -0.67, "Ga1": 0.64, "Ga2": 0.69}, "mean_basin_volumes_Å3": {"Ta": 14.2, "Rh": 16.5, "Ga": 10.7}}, "structure": {"cell": {"a": 2.94, "c": 16.09}, "sites": [["Ta", "1a", 0, 0, 0], ["Rh", "1d", 0.5, 0.5, 0.5], ["Rh", "2h", 0.5, 0.5, 0.118], ["Rh", "2h", 0.5, 0.5, 0.3106], ["Ga", "2g", 0, 0, 0.2113], ["Ga", "2g", 0, 0, 0.4043]], "relaxed_in": "r²SCAN", "starting_structure": "a calculated one from the Alexandria database"}, "ground_state": {"method": "r²SCAN", "program": "our DFT code", "energy_above_hull_meV_per_atom": 16, "magnetic_order": "none"}, "run_times": {"this_property": ["Our DFT code, r²SCAN single point with Bader charges (10 atoms, 676 k-points): 29 s on 4 vCPUs (AMD EPYC)."]}}